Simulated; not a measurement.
{"formula": "K2CdAu4S4", "space_group": "Ibam", "property": "phonon spectrum", "method": {"name": "harmonic phonons by finite displacements in r²SCAN", "program": "The DFT code for the forces and phonopy 4.13 for the interpolation, with our own scripts for the force constants and sums", "known_error": "In our tests of r²SCAN on insulators without moments, the highest optical frequency at Γ, without any longitudinal shift, was typically 1.3% from the measured one (91 crystals) and the entropy at 298 K 1.2% (62), with nine in ten within about 6 and 4%, but one soft polar mode was 30% too low."}, "notes": ["The force constants are from frozen waves at 5 distinct wavevectors, on a superlattice that is at least 14 Å across.", "The LO–TO splitting is from Born charges and ε∞ found by perturbation theory with r²SCAN.", "The optical frequencies at Γ are without the shift of the longitudinal modes.", "The sums over the modes are given whether or not the crystal survives to each temperature, and leave out anharmonicity and thermal expansion.", "An instability between the calculated wavevectors could be missed, as could a weak one to a uniform strain.", "The Debye temperature is that of a Debye spectrum with the same mean frequency, and can lie far from the usual one, which rests on the sound waves.", "The dispersion's lines are in the reciprocal axes of the conventional cell, and run from Γ up to the wave that doubles the primitive cell. A point with * is interpolated, which is least sure for the lowest branches, and can make a real mode imaginary. At ζ = 0 the longitudinal modes have their shift for that direction.", "Wavevectors q are in the reciprocal axes of the conventional cell.", "The values leave out spin–orbit coupling.", "The remaining notes are on the crystal's structure and ground state.", "The gap in r²SCAN is typically 20 to 30% too narrow, by our tests.", "With spin–orbit coupling a gap in r²SCAN is usually too narrow, so it needn't be nearer the real one than the gap without."], "caution": "The crystal's structure or ground state is in some doubt; see the notes after the results.", "structure": {"cell": {"a": 7.027, "b": 10.628, "c": 14.737}, "sites": [["K", "8j", 0.1632, 0.152, 0], ["Cd", "4a", 0, 0, 0.25], ["Au", "8e", 0.25, 0.25, 0.25], ["Au", "8i", 0, 0.5, 0.1363], ["S", "16k", 0.2177, 0.1117, 0.3703]], "relaxed_in": "r²SCAN", "starting_structure": "a measured one from the Crystallography Open Database"}, "values": {"has_imaginary_modes": false, "highest_frequency_cm-1": 359, "optical_frequencies_at_gamma_cm-1": [26, 26, 30, 32, 35, 41, 41, 42, 42, 43, 43, 47, 50, 51, 53, 53, 53, 64, 68, 72, 75, 75, 77, 78, 82, 82, 84, 85, 92, 94, 95, 102, 103, 104, 110, 110, 112, 114, 127, 188, 204, 208, 220, 222, 223, 226, 226, 296, 301, 309, 310, 311, 312, 315, 318, 346, 349, 350, 352, 352, 353, 353, 353], "highest_longitudinal_frequency_at_gamma_cm-1": 359, "frequencies_at_zone_boundary_cm-1": {"q = (0, 0, 1)": [15, 19, 25, 27, 31, 32, 32, 35, 35, 40, 41, 44, 45, 48, 49, 50, 51, 52, 53, 56, 58, 70, 75, 75, 78, 79, 79, 83, 86, 87, 89, 90, 91, 93, 94, 101, 102, 106, 114, 116, 119, 126, 197, 199, 215, 217, 217, 218, 230, 235, 300, 304, 306, 306, 307, 310, 322, 323, 345, 349, 349, 349, 350, 352, 357, 357], "q = (0, 1/2, 1/2)": [18, 18, 22, 22, 30, 30, 35, 35, 38, 38, 40, 40, 46, 46, 48, 48, 54, 54, 57, 57, 65, 65, 73, 73, 78, 78, 81, 81, 84, 84, 90, 90, 94, 94, 102, 102, 104, 104, 110, 110, 122, 122, 197, 197, 214, 214, 225, 225, 228, 228, 301, 301, 304, 304, 315, 315, 318, 318, 347, 347, 350, 350, 353, 353, 356, 356], "q = (1/2, 1/2, 0)": [19, 19, 27, 27, 30, 33, 33, 39, 42, 43, 44, 44, 44, 44, 47, 49, 52, 53, 55, 57, 59, 62, 67, 68, 74, 76, 83, 84, 84, 86, 87, 89, 90, 92, 94, 103, 103, 105, 111, 116, 119, 123, 187, 198, 208, 214, 220, 225, 231, 238, 301, 304, 307, 311, 312, 315, 316, 320, 345, 347, 348, 349, 350, 353, 354, 358], "q = (1/2, 0, 1/2)": [23, 23, 27, 27, 32, 32, 32, 32, 39, 39, 42, 42, 46, 46, 52, 52, 53, 53, 57, 57, 60, 60, 70, 70, 76, 76, 82, 82, 86, 86, 89, 89, 92, 92, 95, 95, 106, 106, 107, 107, 125, 125, 191, 191, 210, 210, 228, 228, 232, 232, 302, 302, 307, 307, 315, 315, 318, 318, 346, 346, 349, 349, 352, 352, 356, 356]}, "dispersion_cm-1": {"(ζ, 0, 0)": {"ζ = 0": [0, 0, 0, 26, 27, 30, 32, 35, 41, 42, 42, 42, 43, 43, 47, 50, 51, 53, 53, 53, 64, 68, 72, 75, 75, 77, 78, 82, 82, 84, 89, 92, 94, 99, 102, 103, 104, 110, 112, 114, 115, 127, 188, 204, 208, 220, 222, 226, 226, 233, 296, 301, 309, 310, 311, 315, 316, 318, 346, 350, 352, 352, 353, 353, 353, 355], "ζ = 1/2*": [22, 22, 27, 27, 28, 31, 33, 35, 40, 41, 41, 41, 44, 48, 51, 52, 53, 54, 57, 57, 60, 60, 70, 72, 74, 74, 82, 84, 84, 87, 88, 89, 91, 93, 94, 96, 104, 106, 108, 108, 125, 126, 187, 197, 205, 214, 226, 228, 232, 233, 301, 304, 306, 309, 313, 315, 318, 320, 345, 347, 348, 350, 351, 353, 356, 356], "ζ = 1": [15, 19, 25, 27, 31, 32, 32, 35, 35, 40, 41, 44, 45, 48, 49, 50, 51, 52, 53, 56, 58, 70, 75, 75, 78, 79, 79, 83, 86, 87, 89, 90, 91, 93, 94, 101, 102, 106, 114, 116, 119, 126, 197, 199, 215, 217, 217, 218, 230, 235, 300, 304, 306, 306, 307, 310, 322, 323, 345, 349, 349, 349, 350, 352, 357, 357]}, "(0, ζ, 0)": {"ζ = 0": [0, 0, 0, 26, 26, 31, 32, 35, 41, 42, 42, 42, 43, 43, 50, 50, 51, 53, 53, 53, 64, 71, 72, 75, 75, 77, 78, 82, 82, 84, 85, 94, 95, 99, 102, 103, 104, 110, 110, 112, 114, 127, 188, 208, 216, 220, 222, 223, 226, 226, 296, 301, 309, 310, 311, 312, 315, 318, 346, 349, 350, 352, 353, 353, 353, 359], "ζ = 1/2*": [16, 19, 25, 26, 28, 31, 33, 33, 34, 37, 41, 41, 46, 47, 47, 48, 55, 55, 56, 58, 64, 67, 71, 75, 75, 79, 80, 82, 83, 84, 88, 91, 93, 98, 99, 102, 103, 106, 106, 113, 120, 123, 192, 205, 211, 217, 222, 223, 227, 231, 299, 303, 303, 306, 312, 315, 318, 319, 346, 349, 350, 350, 352, 353, 355, 358], "ζ = 1": [15, 19, 25, 27, 31, 32, 32, 35, 35, 40, 41, 44, 45, 48, 49, 50, 51, 52, 53, 56, 58, 70, 75, 75, 78, 79, 79, 83, 86, 87, 89, 90, 91, 93, 94, 101, 102, 106, 114, 116, 119, 126, 197, 199, 215, 217, 217, 218, 230, 235, 300, 304, 306, 306, 307, 310, 322, 323, 345, 349, 349, 349, 350, 352, 357, 357]}, "(0, 0, ζ)": {"ζ = 0": [0, 0, 0, 26, 26, 30, 32, 35, 41, 41, 42, 42, 43, 44, 47, 50, 51, 53, 53, 53, 64, 68, 72, 75, 77, 77, 78, 82, 84, 85, 85, 92, 94, 95, 102, 103, 104, 110, 110, 114, 127, 132, 188, 204, 208, 220, 222, 223, 226, 232, 296, 301, 309, 310, 311, 312, 318, 320, 346, 349, 350, 352, 353, 353, 353, 354], "ζ = 1/2*": [11, 11, 24, 26, 28, 31, 32, 37, 39, 40, 41, 42, 44, 47, 48, 49, 51, 52, 54, 55, 61, 69, 74, 76, 77, 79, 79, 80, 85, 86, 88, 91, 92, 93, 99, 102, 103, 108, 112, 115, 123, 129, 193, 200, 212, 218, 219, 221, 228, 233, 298, 302, 308, 308, 310, 310, 321, 321, 347, 347, 350, 351, 351, 351, 356, 356], "ζ = 1": [15, 19, 25, 27, 31, 32, 32, 35, 35, 40, 41, 44, 45, 48, 49, 50, 51, 52, 53, 56, 58, 70, 75, 75, 78, 79, 79, 83, 86, 87, 89, 90, 91, 93, 94, 101, 102, 106, 114, 116, 119, 126, 197, 199, 215, 217, 217, 218, 230, 235, 300, 304, 306, 306, 307, 310, 322, 323, 345, 349, 349, 349, 350, 352, 357, 357]}}, "density_of_states": {"bin_width_cm-1": 20, "percent_of_modes": [2, 13, 16, 9, 14, 7, 3, 0, 0, 3, 4, 6, 0, 0, 1, 11, 1, 12]}, "mean_frequency_cm-1": 148, "mean_frequency_by_element_cm-1": {"K": 98, "Cd": 90, "Au": 71, "S": 266}, "debye_temperature_of_the_mean_frequency_K": 285, "widest_gap_cm-1": 58, "branch_groups": [{"branches": 42, "range_cm-1": [0, 132], "kinetic_energy_percent": {"Au": 53, "K": 28, "Cd": 12}}, {"branches": 8, "range_cm-1": [186, 238], "kinetic_energy_percent": {"S": 86, "Cd": 11}}, {"branches": 8, "range_cm-1": [296, 323], "kinetic_energy_percent": {"S": 89, "Au": 11}}, {"branches": 8, "range_cm-1": [345, 359], "kinetic_energy_percent": {"S": 91}}], "zero_point_energy_meV_per_atom": 27.6, "vibrational_free_energy_meV_per_atom": {"50 K": 25, "100 K": 18, "200 K": -11, "298 K": -50, "600 K": -213, "1000 K": -489}, "vibrational_entropy_J_per_K_mol_atoms": {"50 K": 10.1, "100 K": 20.1, "200 K": 33.8, "298 K": 42.9, "600 K": 59.7, "1000 K": 72.3}, "isochoric_heat_capacity_J_per_K_mol_atoms": {"50 K": 11.9, "100 K": 17.2, "200 K": 21.9, "298 K": 23.4, "600 K": 24.5, "1000 K": 24.8}, "isochoric_specific_heat_at_298_K_J_per_g_K": 0.232, "mean_on_site_force_constant_N_per_m": {"K": 24, "Cd": 77, "Au": 120, "S": 150}, "rms_displacement_along_one_axis_at_298_K_Å": {"K": 0.174, "Cd": 0.16, "Au": 0.161, "S": 0.156}, "rms_displacement_along_one_axis_at_0_K_Å": {"K": 0.069, "Cd": 0.049, "Au": 0.044, "S": 0.056}, "rms_displacement_by_axis_at_298_K_Å": {"K": {"a": 0.169, "b": 0.173, "c": 0.178}, "Cd": {"a": 0.148, "b": 0.195, "c": 0.132}, "Au": {"a": 0.158, "b": 0.171, "c": 0.153}, "S": {"a": 0.149, "b": 0.165, "c": 0.154}}}, "ground_state": {"method": "r²SCAN", "program": "dft", "energy_above_hull_meV_per_atom": 0, "magnetic_order": "none"}, "notes_on_the_results": {"notes": ["The zone's boundary is listed only where a wave doubles the cell. The softest mode there has 84% of its kinetic energy on Au and 11% on S. Au moves furthest.", "The remaining notes are on the crystal's structure and ground state.", "The ground state's band edges weren't searched for again with spin–orbit coupling, so its gap with that may be too wide."]}, "run_times": {"this_property": ["r²SCAN single point, 85 runs: from 17 s (22 atoms, 64 k-points) to 2.3 min (44 atoms, 32 k-points) on 16 vCPUs, summing to 83 min.", "r²SCAN DFPT permittivity and Born charges with their ground state (22 atoms, 32 k-points, further k-points of its own for the field's response): 45 s on 16 vCPUs (AMD EPYC).", "phonopy, phonon spectrum and thermal properties from given force constants (22 atoms): 11 s on 4 vCPUs (Intel Xeon).", "phonopy, phonon density of states from given force constants (22 atoms): 4 s on 4 vCPUs (Intel Xeon).", "phonopy, phonon dispersion from given force constants (22 atoms): 2 s on 4 vCPUs (Intel Xeon).", "Together these used 22 vCPU-hours."]}}